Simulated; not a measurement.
{"formula": "UTe4Br5", "space_group": "P-1", "property": "surface energy and band edges", "of": {"face": "(0 1 0)", "termination": "Br, with Br at 0.79 Å and Te at 1.09 Å beneath it as cut"}, "method": {"name": "r²SCAN+rVV10 on a slab", "program": "dft", "known_error": "Magnets with a gap are untested, and on ten faces of other crystals ionisation energies were on average 0.8 eV too low in r²SCAN and 0.4 eV off in HSE06, and up to 1.7 and 1.1 too low."}, "notes": ["The slab was started in the crystal's magnetic order, and no other was tried at the face.", "Its f electrons can settle in other orbitals than the crystal's, which isn't checked directly. In our tests that moved a metal's surface energy by about 0.1 J/m², and made an oxide's far too high.", "The band edges are the crystal's own, and leave out the face's states in the gap.", "Layers, chains or molecules can stay where the learned potential left them, with forces under the limit, so the outer atoms' moves are unsure.", "The moments are sizes, for each element's outermost atoms, however deep those lie. Each is within a sphere whose radius is about 0.4 of its atom's shortest bond, so a change in that bond at the face changes the value by that alone.", "The cut breaks no bond between nearest neighbours.", "The slab's atoms weren't shaken in DFT, so any distortion that orders the orbitals at the face may have been missed. In our tests with a U on six faces whose ions have a choice of orbitals, shaking lowered two surface energies, by 12 and 23%.", "The slab is bare and stoichiometric. A learned potential (PET-OMat) chose its cut and starting positions, from which r²SCAN+rVV10 relaxed it, with its middle held. A reconstruction may have been missed.", "The remaining notes are on the crystal's structure and ground state.", "A partly filled 5f shell has several states in r²SCAN, and a calculation can end in one that is up to 0.1 eV per atom above the lowest, with another gap and another ranking of the magnetic orders.", "The ground state's moments on uranium are the spins alone, without the orbital moments that spin–orbit coupling brings. The real moments on uranium, and their order, may be quite different, or they may vanish.", "r²SCAN puts the filled 5f levels of uranium too high and the empty ones too low, so the real gap may be much wider than r²SCAN's, as it was by 1.5 to 2 eV in our tests of three dioxides.", "With spin–orbit coupling a gap in r²SCAN+rVV10 is usually too narrow, so it needn't be nearer the real one than the gap without.", "r²SCAN+rVV10 can choose the wrong magnetic order, or give one to a crystal that really has none."], "caution": "The crystal's structure or ground state is in some doubt; see the notes after the results.", "values": {"surface_energy_J_per_m2": 0.19, "ionisation_energy_eV": 6.03, "electron_affinity_eV": 5.09, "gap_at_face_eV": 0.69, "filled_surface_states_above_valence_top_eV": 0.25, "tensile_surface_stress_averaged_over_directions_N_per_m": 0.2, "outer_atoms_move_out_from_slab_middle_A": {"Br": -0.28}, "moment_within_spheres_of_topmost_atoms_μB": {"U": 1.94}, "their_moment_within_spheres_in_the_crystal_μB": {"U": 1.95}}, "structure": {"cell": {"a": 9.045, "b": 12.022, "c": 13.679, "alpha": 81.3, "beta": 75.89, "gamma": 78.96}, "sites": [["U", "2i", 0.0787, 0.283, 0.2608], ["U", "2i", 0.3748, 0.8057, 0.8042], ["Te", "2i", 0.0037, 0.7907, 0.1358], ["Te", "2i", 0.0023, 0.8511, 0.3132], ["Te", "2i", 0.2308, 0.3549, 0.7993], ["Te", "2i", 0.2283, 0.6746, 0.3857], ["Te", "2i", 0.3421, 0.3222, 0.5903], ["Te", "2i", 0.3815, 0.6057, 0.1967], ["Te", "2i", 0.4099, 0.8349, 0.3922], ["Te", "2i", 0.4626, 0.217, 0.8801], ["Br", "2i", -0.0052, 0.4875, 0.3602], ["Br", "2i", 0.0333, 0.8588, 0.8503], ["Br", "2i", 0.0394, 0.1332, 0.4322], ["Br", "2i", 0.1275, 0.4205, 0.0852], ["Br", "2i", 0.2633, 0.6693, 0.6846], ["Br", "2i", 0.291, 0.937, 0.9702], ["Br", "2i", 0.3408, 0.1144, 0.182], ["Br", "2i", 0.3595, 0.9739, 0.6453], ["Br", "2i", 0.3563, 0.3222, 0.3249], ["Br", "2i", 0.3764, 0.617, 0.9381]], "relaxed_in": "r²SCAN+rVV10", "starting_structure": "a measured one from the Crystallography Open Database", "slab": {"atoms": 80, "thickness_A": 23.5, "surface_cell": {"a": 9.04, "b": 13.68, "gamma": 104.1}}}, "ground_state": {"method": "r²SCAN+rVV10", "program": "dft", "energy_above_hull_meV_per_atom": 0, "magnetic_order": "antiferromagnetic", "kind_of_order_is_decided_in_this_method": false}, "notes_on_the_results": {"notes": ["A calculation of the band edges in HSE06 failed.", "The values leave out spin–orbit coupling, which takes the crystal's gap from 0.94 to 0.83 eV, and can move both band edges.", "Another cut of this face gives 0.14 J/m².", "The remaining notes are on the crystal's structure and ground state.", "The magnetic order is undecided, since the lowest states are too close to rank with confidence.", "The gap depends on the order: in r²SCAN+rVV10 and on the same k-points, another state, with a net moment of 2.0 μB per formula unit, has a gap that is 0.05 eV narrower.", "The ground state's band edges weren't searched for again with spin–orbit coupling, so its gap with that may be too wide."]}, "run_times": {"this_property": ["The learned potential PET-OMat, first guess at the structure, which DFT may not use (40 atoms): 14 s on 4 vCPUs (AMD EPYC).", "The learned potential PET-OMat, screening and relaxations of candidate slabs, 3 runs (at most 96 atoms): from 59 s (1 face) to 7.3 min (12 faces) on 16 vCPUs (AMD EPYC), summing to 10 min.", "r²SCAN+rVV10 relaxation in a fixed cell, 10 runs (6 k-points, spin-polarised, cell with vacuum): from 7.1 min (40 atoms, 11 steps) to 54 min (80 atoms, 13 steps) on 16 vCPUs (Intel Xeon), summing to 3.5 h.", "r²SCAN+rVV10 relaxation in a fixed cell, 2 runs (120 atoms, 6 k-points, spin-polarised, cell with vacuum): 31 min (9 steps) and 34 min (11 steps) on 32 vCPUs (Intel Xeon).", "r²SCAN+rVV10 single point, 19 runs (spin-polarised): from 89 s (40 atoms, 4 k-points, cell with vacuum) to 25 min (80 atoms, 12 k-points, cell with vacuum) on 16 vCPUs, summing to 2.4 h.", "r²SCAN+rVV10 single point, 2 runs (120 atoms, 8 k-points, spin-polarised, cell with vacuum): 13 to 15 min each on 32 vCPUs (Intel Xeon).", "r²SCAN+rVV10 single point with band energies, 6 runs (spin-polarised): from 2.2 min (40 atoms, 8 k-points, bands at 1 k-point) to 21 min (80 atoms, 12 k-points, bands at 14 k-points, cell with vacuum) on 16 vCPUs (Intel Xeon), summing to 85 min.", "r²SCAN+rVV10 single point with band energies, 2 runs (120 atoms, 8 k-points, bands at 14 k-points, spin-polarised, cell with vacuum): 25 to 30 min each on 32 vCPUs (Intel Xeon).", "HSE06 single point with band energies, 2 runs (40 atoms, 4 k-points, bands at 1 k-point, spin-polarised): 1.8 to 2.6 h each on 32 vCPUs (Intel Xeon).", "PBEsol+U single point, 2 runs (40 atoms, 4 k-points, spin-polarised): 38 s to 13 min each on 16 vCPUs (AMD EPYC).", "PBEsol+U search for the lowest filling of the orbitals (40 atoms, 4 k-points, spin-polarised, light settings): 17 min on 16 vCPUs (Intel Xeon).", "HSE06 single point, unfinished, 4 runs (40 atoms, 4 k-points, spin-polarised, cell with vacuum): 5.0 h each on 32 vCPUs (Intel Xeon), summing to 20 h.", "HSE06 single point, with its SCF unconverged, 2 runs (80 atoms, 2 k-points, spin-polarised, cell with vacuum): 34 to 50 min each on 32 vCPUs (Intel Xeon).", "HSE06 single point, out of memory, 2 runs (80 atoms, 2 k-points, spin-polarised, cell with vacuum): 8 to 12 s each on 16 vCPUs (Intel Xeon).", "Together these used 1032 vCPU-hours.", "These runs were for 6 cuts of its faces together."]}}